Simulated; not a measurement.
{"formula": "TlHP2O7", "space_group": "P2_1/c", "property": "orbital make-up of the electronic states", "method": {"name": "r²SCAN, with Löwdin's projections of the states", "program": "our DFT code", "known_error": "In our tests on 61 crystals, our DFT code and VASP agreed within 0.05 eV on a centre and 1 point on a share nine times in ten, but another choice of orbitals often changes a share by 10 to 60% of itself, and typically moves a centre by 0.1 eV, or by 0.3 for an early metal's d and 0.7 for a metal's p."}, "notes": ["Our DFT code projects the states on free atoms' orbitals, made orthogonal by Löwdin's method, and our own script averages over energy, so counts and shares are approximate.", "A shell's centre is the mean energy of the middle 80% of its filled states, over all its element's atoms, and its marks are the means around their 10% and 90% points. Its count includes its share of the bonds, so a formally empty shell has one too.", "What a shell has below the lowest energy that is counted, as in the 2s bands of N, O and F, is left out, so its count can be short.", "Energies are from the valence-band top, and states are counted down to −12 eV, or −17 for Tl 6s. A shell may have gaps between its marks, so its centre is a mean and needn't be a level. Weight in a distant band can pull a mark far out, and the centre too.", "The shares of the highest filled and the lowest empty state are means over any states that are degenerate with them. Those within 0.3 eV can differ, since a flatter band nearby can outweigh that state.", "The rest of the states lies in shells that aren't named, such as most elements' outer s, or in no orbital, as between the atoms.", "These states are calculated without spin–orbit coupling, which would split Tl 6p.", "The remaining notes are on the crystal's structure and ground state.", "The gap in r²SCAN is typically 20 to 30% too narrow, by our tests."], "values": {"filled_shells": {"Tl 6s": {"electrons_per_atom": 0.7, "centre_eV": -6.09, "lower_mark_eV": -7.9, "upper_mark_eV": -2.2}, "Tl 6p": {"electrons_per_atom": 0.7, "centre_eV": -4.19, "lower_mark_eV": -6.6, "upper_mark_eV": -1.6}, "H 1s": {"electrons_per_atom": 0.4, "centre_eV": -7.32, "lower_mark_eV": -8.9, "upper_mark_eV": -3.6}, "P 3p": {"electrons_per_atom": 1.1, "centre_eV": -5.26, "lower_mark_eV": -9.1, "upper_mark_eV": -2.1}, "O 2p": {"electrons_per_atom": 5.0, "centre_eV": -2.74, "lower_mark_eV": -7.3, "upper_mark_eV": -0.5}}, "shares_within_0.3_eV_of_the_valence_band_top_percent": {"O 2p": 96, "the rest": 3}, "shares_within_0.3_eV_of_the_conduction_band_bottom_percent": {"Tl 6s": 54, "O 2p": 21, "P 3p": 2, "Tl 6p": 1, "H 1s": 1, "the rest": 22}, "shares_of_the_highest_filled_state_percent": {"O 2p": 95, "the rest": 4}, "shares_of_the_lowest_empty_state_percent": {"Tl 6s": 54, "O 2p": 18, "P 3p": 2, "H 1s": 1, "the rest": 24}}, "structure": {"cell": {"a": 7.278, "b": 9.026, "c": 9.928, "beta": 119.35}, "sites": [["Tl", "4e", 0.0246, 0.2074, -0.0011], ["H", "4e", 0.444, 0.5558, 0.7892], ["P", "4e", 0.0606, 0.0067, 0.7358], ["P", "4e", 0.442, 0.6415, 0.2675], ["O", "4e", -0.0031, 0.5067, 0.3631], ["O", "4e", 0.0606, 0.1709, 0.7036], ["O", "4e", 0.0708, 0.0855, 0.4049], ["O", "4e", 0.2992, 0.5528, 0.3208], ["O", "4e", 0.3221, 0.7235, 0.6735], ["O", "4e", 0.3641, 0.1808, 0.0845], ["O", "4e", 0.4833, 0.5368, 0.1609]], "relaxed_in": "r²SCAN", "starting_structure": "a measured one from the Crystallography Open Database"}, "ground_state": {"method": "r²SCAN", "program": "our DFT code", "energy_above_hull_meV_per_atom": 0, "magnetic_order": "none"}, "run_times": {"this_property": ["Our DFT code, r²SCAN single point with density of states (44 atoms, 36 k-points, 336-point k-mesh for the density of states): 1.8 min on 16 vCPUs (AMD EPYC)."]}}